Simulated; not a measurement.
{"formula": "Sr6Bi2O11", "space_group": "P1", "property": "spin–orbit splittings at the band edges", "method": {"name": "r²SCAN with spin–orbit coupling", "program": "dft", "known_error": "In our tests on 11 semiconductors with no atom heavier than tellurium, r²SCAN's split-off energies were typically 5% under the measured ones (in Carrier and Wei, arXiv:cond-mat/0403409), while its gaps are usually too narrow, and its spin splittings have had only one test against measurement (Sakano et al., arXiv:1205.3005)."}, "notes": ["The bands, and so the gap, were made self-consistent with spin–orbit coupling, with no atom moved.", "Coordinates of k are in the reciprocal axes of the conventional cell.", "The remaining notes are on the crystal's structure and ground state.", "The gap in r²SCAN is typically 20 to 30% too narrow, by our tests."], "values": {"r²SCAN_gap_without_the_coupling_eV": 2.06, "r²SCAN_gap_with_the_coupling_eV": 2.08, "valence_top_at": "near k = (0, 0.48, −0.15)", "conduction_bottom_at": "Γ", "valence_spin_splitting_meV": 0, "valence_spin_splitting_coefficient_α_eV_Å": "under 0.05", "conduction_spin_splitting_meV": 0, "conduction_spin_splitting_coefficient_α_eV_Å": "under 0.05"}, "structure": {"cell": {"a": 6.062, "b": 6.078, "c": 19.614, "alpha": 81.72, "beta": 82.38, "gamma": 60.26}, "sites": [["Sr", "1a", 0, 0, 0], ["Sr", "1a", 0.0226, 0.0851, 0.8166], ["Sr", "1a", 0.1755, 0.2592, 0.4023], ["Sr", "1a", 0.2254, 0.3612, 0.2188], ["Sr", "1a", 0.3082, 0.315, 0.0292], ["Sr", "1a", 0.3824, 0.4451, 0.6904], ["Sr", "1a", 0.4676, 0.5898, 0.5008], ["Sr", "1a", 0.5226, 0.6326, 0.3185], ["Sr", "1a", 0.6603, 0.7204, 0.9012], ["Sr", "1a", 0.6848, 0.801, 0.7186], ["Sr", "1a", 0.8238, 0.8909, 0.5278], ["Sr", "1a", 0.8713, 0.0465, 0.1902], ["Bi", "1a", 0.0212, 0.2485, 0.6094], ["Bi", "1a", 0.3383, 0.4038, 0.8598], ["Bi", "1a", 0.675, 0.6806, 0.1094], ["Bi", "1a", 0.8461, 0.9556, 0.3592], ["O", "1a", 0.0214, 0.6814, 0.1095], ["O", "1a", 0.0381, 0.526, 0.7933], ["O", "1a", 0.0817, 0.678, 0.9272], ["O", "1a", 0.0919, 0.0686, 0.295], ["O", "1a", 0.1524, 0.6894, 0.4186], ["O", "1a", 0.1639, 0.053, 0.5247], ["O", "1a", 0.1839, 0.4853, 0.5822], ["O", "1a", 0.2193, 0.1048, 0.6949], ["O", "1a", 0.231, 0.1444, 0.9131], ["O", "1a", 0.44, 0.6613, 0.8019], ["O", "1a", 0.4773, 0.8223, 0.0237], ["O", "1a", 0.5106, 0.0535, 0.1376], ["O", "1a", 0.5295, 0.212, 0.3041], ["O", "1a", 0.546, 0.5383, 0.1953], ["O", "1a", 0.5988, 0.1208, 0.7951], ["O", "1a", 0.6114, 0.8392, 0.4236], ["O", "1a", 0.6348, 0.2925, 0.9268], ["O", "1a", 0.6765, 0.5943, 0.6102], ["O", "1a", 0.7474, 0.2476, 0.4244], ["O", "1a", 0.7833, 0.0866, 0.635], ["O", "1a", 0.9076, 0.3078, 0.0813], ["O", "1a", 0.9231, 0.6827, 0.291]], "relaxed_in": "r²SCAN", "starting_structure": "a guess, made by putting other elements into another crystal's structure, and relaxing or resizing it with learned potentials"}, "ground_state": {"method": "r²SCAN", "program": "dft", "energy_above_hull_meV_per_atom": 0, "magnetic_order": "none"}, "notes_on_the_results": {"notes": ["Without the coupling, neither edge is a threefold level that lies clear of the other bands, so no split-off energy is given.", "Spins at the valence edge: the band's two branches lie within 1 meV of each other. Near the zone-boundary point k = (0, 0.5, 0) they have no splitting that is linear in k, or one with a coefficient under 0.05 eV Å. The fit gives about 0.008, which is too small to be resolved here.", "Spins at the conduction edge: the band's two branches lie within 1 meV of each other. Near Γ they have no splitting that is linear in k, or one with a coefficient under 0.05 eV Å. The fit gives about 0.013, which is too small to be resolved here."]}, "run_times": {"this_property": ["r²SCAN+SOC single point with band energies (38 atoms, 16 k-points, with a search for the band edges over many further k-points): 5.0 min on 16 vCPUs (AMD EPYC)."]}}